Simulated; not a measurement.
{"formula": "BaSrCoO4", "space_group": "P2_1/m", "property": "electric field gradients and quadrupole couplings", "method": {"name": "r²SCAN+U (U = 2.3 eV on Co)", "program": "dft", "known_error": "In our tests on 74 crystals, none a known magnet or with a U, 83 quadrupole couplings lay typically 10% from the measured ones, but small ones can be far off, and in four salts with nearly degenerate d orbitals Fe's Mössbauer splittings were mostly 1.6 to 3 times too large."}, "notes": ["The gradients are for atoms at rest. Vzz is the tensor's principal value of largest size. A coupling is the size of eQVzz/h, for the isotope's tabulated quadrupole moment Q (Stone, IAEA, INDC(NDS)-0833, 2021). A site's number counts its element's sites in the structure's order.", "The gradients are those of the magnetic state, whose order, uneven filling of the orbitals or slight distortion can give a site a gradient or an asymmetry that the structure's symmetry forbids. Where it makes a site's atoms differ, the largest is given. An NQR line leaves out the hyperfine field of that order, which would split it.", "The remaining notes are on the crystal's structure and ground state.", "In our tests on oxides, the gap in r²SCAN with a U missed measured ones by 0.5 eV on average, and was about as often too wide as too narrow.", "r²SCAN+U can choose the wrong magnetic order, or give one to a crystal that really has none."], "structure": {"cell": {"a": 5.803, "b": 5.835, "c": 7.318, "beta": 108.9}, "sites": [["Ba", "2e", 0.2086, 0.25, 0.428], ["Sr", "2e", 0.2988, 0.25, 0.961], ["Co", "2e", 0.7378, 0.25, 0.8078], ["O", "2e", 0.9116, 0.25, 0.0573], ["O", "2e", 0.9333, 0.25, 0.6614], ["O", "4f", 0.4695, 0.5119, 0.2428]], "relaxed_in": "r²SCAN+U (U = 2.3 eV on Co)", "starting_structure": "a calculated one from the Alexandria database"}, "values": {"sites": {"Ba": {"Vzz_1e21_V_per_m2": -8.3, "asymmetry": 0.27, "isotope": "137Ba", "quadrupole_coupling_size_MHz": 47.4, "highest_NQR_line_MHz": 24.0}, "Sr": {"Vzz_1e21_V_per_m2": -6.76, "asymmetry": 0.63, "isotope": "87Sr", "quadrupole_coupling_size_MHz": 49.9, "highest_NQR_line_MHz": 8.04}, "Co": {"Vzz_1e21_V_per_m2": 2.71, "asymmetry": 0.47, "Vzz_axis": "along b", "isotope": "59Co", "quadrupole_coupling_size_MHz": 27.5, "highest_NQR_line_MHz": 5.76}, "O1": {"Vzz_1e21_V_per_m2": 2.57, "asymmetry": 0.25, "isotope": "17O", "quadrupole_coupling_size_MHz": 1.59, "highest_NQR_line_MHz": 0.471}, "O2": {"Vzz_1e21_V_per_m2": 2.96, "asymmetry": 0.64, "isotope": "17O", "quadrupole_coupling_size_MHz": 1.83, "highest_NQR_line_MHz": 0.515}, "O3": {"Vzz_1e21_V_per_m2": 3.65, "asymmetry": 0.32, "isotope": "17O", "quadrupole_coupling_size_MHz": 2.26, "highest_NQR_line_MHz": 0.665}}}, "ground_state": {"method": "r²SCAN+U", "program": "dft", "energy_above_hull_meV_per_atom": 50, "magnetic_order": "antiferromagnetic"}, "notes_on_the_results": {"notes": ["By Löwdin's projections, Co's d orbitals hold 6.91 electrons, and dxy + dx²−y² − (dxz + dyz)/2 − dz² is +0.02, with z along the axis of Vzz. These counts move charge from anions to cations, so they compare only between sites with like neighbours, and to about 0.03 electron. A positive imbalance makes Vzz more positive, but uneven p orbitals, which aren't counted, often outweigh it."]}, "run_times": {"this_property": ["r²SCAN+U single point with electric field gradients (28 atoms, 100 k-points, spin-polarised): 49 s on 16 vCPUs (AMD EPYC).", "r²SCAN+U single point (28 atoms, 100 k-points, spin-polarised): 61 s on 16 vCPUs (AMD EPYC).", "Together these used 29 vCPU-minutes."]}}